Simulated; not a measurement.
{"formula": "ZrGa2Al6", "space_group": "C2/m", "property": "optical response and colour of a metal", "method": {"name": "r²SCAN", "program": "dft", "known_error": "In our tests on 21 metals, its reflectance near 633 nm missed the measured one by 4 percentage points in the median, but by 19 to 28 in copper, TiN and AuAl₂, and in an earlier test by 38 in VN."}, "notes": ["The spectrum is that of independent particles, without local fields or spin–orbit coupling. The free electrons' damping isn't calculated, but taken as 0.1 eV. The transitions between bands are smeared by 0.1 eV, and their lifetimes, which would smooth peaks and dips, are left out.", "A reflectance is a flat surface's at normal incidence, and the colour is that of its mirror reflection in daylight. They and ε are means over polarisations. The film is free-standing and has that mean ε, and the sunlight is AM1.5G. The sphere is far smaller than the wavelength, and a value for a range is a mean over photon energy. The dip is the lowest clear local minimum from 390 to 750 nm, and its place is only rough.", "The lowest plasmon is taken as the first energy at which ε₁ rises through zero with an ε₂ under 2, or under 5 if that zero is sharp. The strongest peak of energy loss can lie far higher. Over 8 eV ε₁ often grazes zero, so the plasmon can be many eV wide, and another zero could have counted. Its energy hasn't been tested against measurement."], "values": {"unscreened_plasma_energy_of_free_electrons_eV": 5.49, "least_unscreened_plasma_energy_over_polarisations_eV": 4.45, "polarisation_of_plasmon_and_onset": "in the direction in which the crystal conducts best", "lowest_plasmon_eV": 15.46, "interband_onset_eV": null, "reflectance_percent": {"450 nm": 73, "550 nm": 72, "633 nm": 70, "650 nm": 70}, "permittivity_at_633_nm": {"ε1": -11, "ε2": 49}, "dip_in_reflectance": {"wavelength_nm": 700, "reflectance_percent": 69}, "interband_ε2": {"0.5 eV": 100, "0.75 eV": 80, "1 eV": 64, "1.25 eV": 58, "1.5 eV": 56, "2 eV": 48, "3 eV": 24, "5 eV": 4.9}, "plasmonic_quality_−ε1/ε2_at_633_nm": 0.21, "colour_CIELAB": {"L*": 88, "a*": 0, "b*": -1, "C*": 1}, "sunlight_absorbed_by_an_opaque_piece_percent": 28, "daylight_through_a_10_nm_film_percent": 8, "width_of_hyperbolic_range_eV": 0.0, "absorption_of_a_small_sphere_in_water_um2_per_um3": {"400 to 700 nm": 6.5, "700 to 1350 nm": 2.5}, "mean_interband_ε2_from_800_to_2500_nm": 69}, "structure": {"cell": {"a": 9.819, "b": 3.872, "c": 8.536, "beta": 110.2}, "sites": [["Zr", "2a", 0, 0, 0], ["Ga", "4i", 0.3425, 0, 0.7589], ["Al", "4i", 0.0177, 0, 0.667], ["Al", "4i", 0.3231, 0, 0.1089], ["Al", "4i", 0.333, 0, 0.439]], "relaxed_in": "r²SCAN", "starting_structure": "a calculated one from the Alexandria database"}, "ground_state": {"method": "r²SCAN", "program": "dft", "energy_above_hull_meV_per_atom": 100, "magnetic_order": "none"}, "notes_on_the_results": {"notes": ["The free electrons' plasma energy is 5.49 eV (6.3 along a, 5.6 along b and 4.4 perpendicular to the ab plane). The plasmon is given for light polarised in the direction in which the crystal conducts best. With the transitions between bands, the lowest plasmon lies at 15.46 eV, where that polarisation's ε₁ rises through zero and ε₂, with the free electrons' part, is 0.12.", "For light polarised in the direction in which the crystal conducts best, the ε₂ of the transitions between bands is already over 1 at 0.3 eV, the lowest energy that is looked at, so no onset is given. A clear window, in which it stays under 1 just above the plasmon, is looked for only where the plasmon lies under 5 eV.", "At 633 nm, depending on the polarisation, the reflectance runs from 67 to 74%, a contrast of 7 points.", "The absorption of a small sphere of it in water has no strong, clear peak between 0.5 and 5 eV, but rises to 39 μm² per μm³ by 5 eV. The sphere's plasmon needs ε₁ near −3.5 and a small ε₂.", "From 0.92 eV to 1.87 eV, ε₁ is negative for one polarisation and positive for another, and that is the widest of several such stretches. But to count as hyperbolic it has to be larger in size than ε₂ in both, and no such range is 0.05 eV wide. Within that stretch it comes nearest at 1.28 eV, where ε is −8.5 + 50i along b and 7.1 + 58i at 8° from c."]}, "run_times": {"this_property": ["r²SCAN single point with independent-particle optics (9 atoms, 400 k-points, 100-point k-mesh for the optics, 80 bands, k·p interpolation between the k-points): 91 s on 4 vCPUs (AMD EPYC)."]}}